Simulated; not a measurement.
{"formula": "Sr2ScIrO6", "space_group": "C2/m", "property": "dielectric response", "method": {"name": "PBEsol+U (U = 2.5 eV on Ir) perturbation theory, at 0 K", "program": "dft", "known_error": "In our tests of PBEsol on magnetic insulators, nearly all with a U, the electronic permittivity was typically 17% above the measured one (17 crystals, whose mean errors ran from 5 to 40%), and the static one typically 15% off, mostly too high, and at worst by about 43% (19, many measured at room temperature), but no tested crystal had a moment on a 4d or 5d metal."}, "notes": ["HSE06, or a U, can also open a gap in a crystal that is really a metal, and an insulator's response then doesn't apply to it.", "The remaining notes are on the crystal's structure and ground state.", "Without a U, r²SCAN can turn an insulating oxide or halide with moments into a metal.", "The magnetic orders were compared without spin–orbit coupling, which is strong on Ir, and can change which is lowest.", "r²SCAN can give a metal moments that are too large, or that the real one lacks, and can choose the wrong order."], "caution": "Some of these results are doubtful; see the notes after them.", "values": {"static_permittivity": null, "electronic_permittivity": null, "ionic_permittivity": null, "refractive_index": null, "principal_refractive_indices": null, "birefringence": null, "reflectance_below_the_gap": null, "electronic_polarisability_Å3_per_formula_unit": null, "static_permittivity_tensor": null, "electronic_permittivity_tensor": null, "born_charges_e": null, "infrared_active_frequencies_cm-1": null, "permittivity_that_each_adds": null, "other_optical_frequencies_cm-1": null, "highest_polar_longitudinal_frequency_cm-1": null}, "structure": {"cell": {"a": 9.757, "b": 5.629, "c": 5.68, "beta": 125.43}, "sites": [["Sr", "4i", 0.2491, 0, 0.746], ["Sc", "2a", 0, 0, 0], ["Ir", "2d", 0, 0.5, 0.5], ["O", "4i", 0.2573, 0, 0.2042], ["O", "8j", 0.0279, 0.2563, 0.2854]], "relaxed_in": "r²SCAN", "starting_structure": "a calculated one from the Materials Project"}, "ground_state": {"method": "r²SCAN", "program": "dft", "energy_above_hull_meV_per_atom": 0, "magnetic_order": "ferromagnetic"}, "notes_on_the_results": {"notes": ["No permittivity is given. In r²SCAN the gap is under 0.3 eV, so the crystal was relaxed again in PBEsol+U, with a U of 2.5 eV on Ir. These results are for that crystal, and the structure that is given is the one from which it began. The new cell is 1.4% smaller. In PBEsol+U the crystal has no gap, so it screens a steady field completely.", "The crystal has no gap in r²SCAN, and a separate run found one of 0.55 eV in HSE06. That gap is without spin–orbit coupling, which could narrow or close it.", "The remaining notes are on the crystal's structure and ground state.", "By the formula's charges, its Ir has four 5d electrons, and in an octahedron spin–orbit coupling usually leaves such an ion with no moment (J = 0). So the real crystal may well have no moments on Ir, and no order of them. In our tests K₂OsBr₆ and Ba₂YIrO₆ kept their moments even with the coupling, though both are really non-magnetic (Warzanowski et al., doi:10.1103/PhysRevB.108.125120, 2023; and Hammerath et al., arXiv:1707.06027, 2017)."]}, "run_times": {"this_property": ["PBEsol+U single point, 10 runs (10 atoms, spin-polarised): from 8 s to 14 s (both of those: 48 k-points, light settings) on 4 vCPUs (Intel Xeon), summing to 2.0 min.", "PBEsol+U single point (10 atoms, 9×9×9 k-mesh, spin-polarised): 20 s on 16 vCPUs (Intel Xeon).", "PBEsol+U search for the lowest filling of the orbitals, 2 runs (10 atoms, 3×3×3 k-mesh, spin-polarised, light settings): 6 to 57 s each on 4 vCPUs (Intel Xeon).", "PBEsol+U relaxation, 2 runs (10 atoms, spin-polarised, 5 steps): 16 s (300 k-points) and 25 s (9×9×9 k-mesh) on 16 vCPUs (AMD EPYC).", "PBEsol+U single point with band energies, 4 runs (10 atoms, 9×9×9 k-mesh, spin-polarised): from 9 s (bands at 12 k-points) to 20 s (bands at 476 k-points) on 16 vCPUs, summing to 58 s.", "Together these used 44 vCPU-minutes."]}}